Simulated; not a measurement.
{"subject": "A step of wet etching: the Si–O bond of SiF–O at a corner of the prism Si₆O₉, on the edge between its two triangles, whose other corners bear H, attacked in water by HF, with 3 further water molecules", "context": "The cluster is a free molecule that stands for one site of SiO₂, with no lattice to hold it. The etchant is met in dilute HF. Clusters and etchants are crossed systematically, so this needn't be a workable etch, and one step's rate isn't a film's etch rate.", "cluster_smiles": "F[Si:1]12O[SiH]3O[SiH]4O[SiH](O[SiH](O3)O1)O[SiH](O4)[O:2]2", "etchant_smiles": "[FH:3]", "numbered_atoms": "1 is the centre, 2 leaves it, and 3 or an atom like it attacks. Protons on N, O, S and halogens are free to move, so the names are of the starting forms.", "total_charge": 0, "method": {"search": "A learned potential (OrbMol-v2), with a correction for the solvent that we fitted to DFT, searched at random for the complexes, intermediates and saddles, with protons passing directly or by way of the other molecules. It kept only paths on which the named etchant breaks the named bond, though a water may bind the centre too, and which leave the cluster's other bonds whole. So an attack by another of the molecules, on another bond or on a capping group may be faster. Most of that search ran on a quicker network that we taught to copy the potential, which then refined the lowest. All structures are closed shells, so no path by way of radicals, or of the solid's own electrons and holes, was searched.", "structures_and_vibrations": "B3LYP-D4 in PySCF, in a C-PCM continuum of water with SMD's radii (but at least 2 Å for metals), then converged the lowest candidates, followed each saddle downhill to both its ends by relaxations in short steps, and gave the vibrations, by differences of its forces. Its basis is def2-SVP on H to F, and def2-TZVP on heavier atoms without the main groups' f functions, with diffuse functions on N, chalcogens and halogens. Every structure, vibration and energy here is from DFT or beyond. ", "energies": "Final energies are single points by PySCF, in the def2-TZVPD basis with density fitting, in SMD's continuum of water at 25 °C, with SMD18's radii for Br and I and at least 2 Å for each metal. Elements past Kr have def2's scalar-relativistic core potentials, and there is no other relativity, no spin–orbit coupling and no counterpoise correction. The second continuum is C-PCM, with 1.2 times the van der Waals radii (1.32 Å for H, and at least 2.4 Å for metals) and no surface tensions. The values in a vacuum are on the same structures. There most ions with two or more negative charges don't bind their last electrons, which only the basis holds in. CCSD(T) is a composite estimate of its basis limit in a vacuum, with ωB97M-V's solvation energy added: Hartree–Fock in quadruple zeta, MP2's correlation extrapolated from triple and quadruple zeta (both by PySCF), and Psi4's DLPNO-CCSD(T) less its local MP2 in triple zeta, with its normal cut-offs, but for a tight one on pairs and looser ones on triples. The bases are jun-cc-pV(n+d)Z for H, B to F and Al to Cl, cc-pwCVnZ for the d block, and aug-cc-pwCVnZ less its highest diffuse shell for the heavier p block, with core potentials from Cu on. The d block's outer cores and the heavier p block's d shells are correlated, and other cores are frozen. On 14 small reactions of ours, the local approximation was 0.014 eV (0.6% of their mean size) from canonical CCSD(T) on average, and at most 0.04 eV (3%), and bound every complex a little too weakly.", "charges_and_bond_orders": "Charges, Wiberg's bond orders (both in intrinsic atomic orbitals) and frontier levels are ωB97M-V's in SMD. Atoms are numbered by their lines in that point's own structure, and angles are in degrees.", "free_energies": "A free energy adds to each method's energy the zero-point and thermal terms of a rigid rotor and harmonic oscillator, with Grimme's free-rotor entropy for soft modes, at 1 mol/L. Each state is the lowest arrangement that was found for it, with no symmetry number or entropy of conformers, so values are for one bond. Changes of conformer and of hydrogen bonds, the moves of protons away from an intermediate's centre or within the reactants' and products' complexes, and a metal's uptake of water are all taken to be fast.", "barriers_and_rates": "The barrier is the largest rise in free energy along the path, from the separate reactants, their complex, or any intermediate that is reached before that rise's top. B3LYP-D4, with estimated thermal terms, judges which minima off the path are so reached. But where such a minimum seemed deep enough to raise the barrier, and its way in lay within about 30 kJ/mol of that top, ωB97M-V at 25 °C settles it for all methods. Every method's barrier is along the path that is lowest by ωB97M-V, which needn't be its own lowest. Rates are Eyring's, with no tunnelling or recrossing. The continuum is that of pure water at 25 °C at every temperature, which is a rough stand-in for a hot or concentrated bath, and its own entropy is counted in the energy. Bringing molecules together costs a gas's entropy here, so a barrier from the separate reactants probably grows too fast with temperature, by roughly 15 kJ/mol in 100 K, and these rates give no reliable activation energy."}, "known_errors": "These calculations missed their check against measurements, in every method. On 31 measured rates of molecules in water, ωB97M-V's barriers are 13 kJ/mol (17%) off on average, which is over a hundredfold in rate. It orders 49 of 53 clearly different pairs of molecules' rates rightly, but its differences are about as far off as the measured ones are large. Against 19 etch rates of Si, Ge and their compounds, each taken as one site's barrier, it's 27 kJ/mol (30%) off, and orders only 16 of 21 clear pairs rightly, so it doesn't predict selectivities. Its 22 activation energies are 30 kJ/mol (51%) too low on average. No molecule tested an oxidation, fluoride's attack on Si, or any bond of Si or Ge but Si–O, and nothing tested HfO₂, ZrO₂, a low-k film or any III–V compound but AlN. For Si–O bonds, ωB97M-V's barriers are 13 kJ/mol (19%) too high on average for four methylsiloxanes with H₃O⁺ and OH⁻, but 30 (30%) too low against six etch rates of silica. In our own tests, three new searches in place of the one, with an earlier and less thorough way of following them up, moved 102 barriers by 4 kJ/mol (6%) on average, 13 of them by over 10, and by at most 26. Converging and vibrating the structures again in a triple-zeta basis on every atom moved 21 smaller cases' barriers by 1.2 kJ/mol (1.4%) on average, and by at most 4. The forces leave out the grid's response. Adding it, on a finer grid, moved 34 structures' free energies by 0.3 kJ/mol on average (0.4% of a typical barrier), and by at most 3.", "separate_reactants": {"about": "The zero of every level is the cluster alone at 1 mol/L, and the etchant together with its waters at 1 mol/L, each in the continuum.", "cluster": {"centre": "Si2", "centre's_charge": 2.02, "centre's_neighbours": [{"atoms": "Si2–O3", "group": "O(Si), which leaves", "length_ang": 1.616, "bond_order": 0.73, "charge": -1.01, "hydrogen_bonds_accepted": 0}, {"atoms": "Si2–F1", "group": "F", "length_ang": 1.585, "bond_order": 0.67, "charge": -0.56, "hydrogen_bonds_accepted": 0, "angle_from_the_leaving_atom": 108}, {"atoms": "Si2–O15", "group": "O(Si)", "length_ang": 1.625, "bond_order": 0.73, "charge": -1.01, "hydrogen_bonds_accepted": 0, "angle_from_the_leaving_atom": 111}, {"atoms": "Si2–O16", "group": "O(Si)", "length_ang": 1.625, "bond_order": 0.73, "charge": -1.01, "hydrogen_bonds_accepted": 0, "angle_from_the_leaving_atom": 111}], "highest_filled_eV": -12.079, "lowest_empty_eV": 0.802}, "etchant_with_its_waters": {"molecules": "HF + 3 H₂O", "highest_filled_eV": -11.694}}, "mechanism": "associative: the centre takes a new group, and the bond breaks afterwards", "lowest_path_found": [{"point": "the reactants' complex", "molecules": "Si₆H₅O₉F + HF + 3 H₂O", "free_energy_at_25_C_kJ_per_mol": {"ωB97M-V": 26.7, "PBE0-D3(BJ)": 26.4, "r²SCAN-D4": 24.0, "LC-ωPBE-D3(BJ)": 26.7, "ωB97M-V in C-PCM": 30.6}, "energy_without_thermal_terms_by_ωB97M-V_kJ_per_mol": -26.2, "centre": "Si2", "centre's_charge": 2.01, "centre's_neighbours": [{"atoms": "Si2–O16", "group": "O(Si), which leaves", "length_ang": 1.617, "bond_order": 0.73, "charge": -1.0, "hydrogen_bonds_accepted": 0}, {"atoms": "Si2–F1", "group": "F", "length_ang": 1.584, "bond_order": 0.67, "charge": -0.56, "hydrogen_bonds_accepted": 0, "angle_from_the_leaving_atom": 109}, {"atoms": "Si2–O3", "group": "O(Si)", "length_ang": 1.622, "bond_order": 0.73, "charge": -1.01, "hydrogen_bonds_accepted": 0, "angle_from_the_leaving_atom": 111}, {"atoms": "Si2–O12", "group": "O(Si)", "length_ang": 1.627, "bond_order": 0.73, "charge": -1.01, "hydrogen_bonds_accepted": 0, "angle_from_the_leaving_atom": 110}]}, {"point": "saddle 1", "what": "Between the two ends of its descents, Si2–F17 forms and H31 moves from F17 to O20.", "unstable_mode_per_cm": "215i", "that_mode_mostly_changes": ["Si2–F17", "F17–H31", "O20–H31"], "free_energy_at_25_C_kJ_per_mol": {"ωB97M-V": 46.2, "PBE0-D3(BJ)": 48.6, "r²SCAN-D4": 42.7, "LC-ωPBE-D3(BJ)": 47.7, "ωB97M-V in C-PCM": 51.2}, "energy_without_thermal_terms_by_ωB97M-V_kJ_per_mol": -5.4, "centre": "Si2", "centre's_charge": 1.98, "centre's_neighbours": [{"atoms": "Si2–O16", "group": "O(Si), which leaves", "length_ang": 1.627, "bond_order": 0.71, "charge": -1.0, "hydrogen_bonds_accepted": 0}, {"atoms": "Si2–F1", "group": "F", "length_ang": 1.593, "bond_order": 0.66, "charge": -0.56, "hydrogen_bonds_accepted": 0, "angle_from_the_leaving_atom": 115}, {"atoms": "Si2–O3", "group": "O(Si)", "length_ang": 1.632, "bond_order": 0.71, "charge": -1.0, "hydrogen_bonds_accepted": 0, "angle_from_the_leaving_atom": 116}, {"atoms": "Si2–O12", "group": "O(Si)", "length_ang": 1.666, "bond_order": 0.66, "charge": -1.02, "hydrogen_bonds_accepted": 0, "angle_from_the_leaving_atom": 103}, {"atoms": "Si2–F17", "group": "F", "length_ang": 2.305, "bond_order": 0.18, "charge": -0.59, "hydrogen_bonds_accepted": 1, "angle_from_the_leaving_atom": 81}], "other_changing_bonds": [{"atoms": "F17–H31", "length_ang": 1.145, "bond_order": 0.4}, {"atoms": "O20–H31", "length_ang": 1.201, "bond_order": 0.43}]}, {"point": "intermediate 1", "what": "an adduct", "molecules": "Si₆H₅O₉F₂⁻ + H₃O⁺ + 2 H₂O", "free_energy_at_25_C_kJ_per_mol": {"ωB97M-V": 29.5, "PBE0-D3(BJ)": 30.0, "r²SCAN-D4": 24.2, "LC-ωPBE-D3(BJ)": 29.9, "ωB97M-V in C-PCM": 43.5}, "energy_without_thermal_terms_by_ωB97M-V_kJ_per_mol": -34.4, "centre": "Si2", "centre's_charge": 1.96, "centre's_neighbours": [{"atoms": "Si2–O16", "group": "O(Si), which leaves", "length_ang": 1.666, "bond_order": 0.65, "charge": -1.01, "hydrogen_bonds_accepted": 0}, {"atoms": "Si2–F1", "group": "F", "length_ang": 1.647, "bond_order": 0.59, "charge": -0.58, "hydrogen_bonds_accepted": 1, "angle_from_the_leaving_atom": 118}, {"atoms": "Si2–O3", "group": "O(Si)", "length_ang": 1.809, "bond_order": 0.49, "charge": -1.0, "hydrogen_bonds_accepted": 1, "angle_from_the_leaving_atom": 91}, {"atoms": "Si2–O12", "group": "O(Si)", "length_ang": 1.662, "bond_order": 0.67, "charge": -1.01, "hydrogen_bonds_accepted": 0, "angle_from_the_leaving_atom": 118}, {"atoms": "Si2–F17", "group": "F", "length_ang": 1.689, "bond_order": 0.53, "charge": -0.64, "hydrogen_bonds_accepted": 0, "angle_from_the_leaving_atom": 92}]}, {"point": "saddle 2", "what": "Between the two ends of its descents, Si2–O19 forms.", "unstable_mode_per_cm": "78i", "that_mode_mostly_changes": ["Si2–O19"], "free_energy_at_25_C_kJ_per_mol": {"ωB97M-V": 50.1, "PBE0-D3(BJ)": 55.6, "r²SCAN-D4": 46.2, "LC-ωPBE-D3(BJ)": 51.0, "ωB97M-V in C-PCM": 66.5}, "energy_without_thermal_terms_by_ωB97M-V_kJ_per_mol": -4.1, "centre": "Si2", "centre's_charge": 1.95, "centre's_neighbours": [{"atoms": "Si2–O16", "group": "O(Si), which leaves", "length_ang": 1.667, "bond_order": 0.64, "charge": -1.01, "hydrogen_bonds_accepted": 0}, {"atoms": "Si2–F1", "group": "F", "length_ang": 1.682, "bond_order": 0.54, "charge": -0.63, "hydrogen_bonds_accepted": 0, "angle_from_the_leaving_atom": 97}, {"atoms": "Si2–O3", "group": "O(Si)", "length_ang": 1.797, "bond_order": 0.5, "charge": -0.99, "hydrogen_bonds_accepted": 1, "angle_from_the_leaving_atom": 96}, {"atoms": "Si2–O12", "group": "O(Si)", "length_ang": 1.679, "bond_order": 0.64, "charge": -1.01, "hydrogen_bonds_accepted": 0, "angle_from_the_leaving_atom": 109}, {"atoms": "Si2–F17", "group": "F", "length_ang": 1.657, "bond_order": 0.57, "charge": -0.6, "hydrogen_bonds_accepted": 0, "angle_from_the_leaving_atom": 106}, {"atoms": "Si2–O19", "group": "OH₂", "length_ang": 3.057, "bond_order": 0.05, "charge": -0.79, "hydrogen_bonds_accepted": 0, "angle_from_the_leaving_atom": 177}]}, {"point": "intermediate 2", "what": "an adduct", "molecules": "Si₆H₇O₁₀F₂⁻ + H₃O⁺ + H₂O", "free_energy_at_25_C_kJ_per_mol": {"ωB97M-V": 47.0, "PBE0-D3(BJ)": 56.0, "r²SCAN-D4": 43.3, "LC-ωPBE-D3(BJ)": 49.4, "ωB97M-V in C-PCM": 63.6}, "energy_without_thermal_terms_by_ωB97M-V_kJ_per_mol": -20.8, "centre": "Si2", "centre's_charge": 1.91, "centre's_neighbours": [{"atoms": "Si2–O16", "group": "O(Si), which leaves", "length_ang": 1.71, "bond_order": 0.59, "charge": -1.01, "hydrogen_bonds_accepted": 0}, {"atoms": "Si2–F1", "group": "F", "length_ang": 1.686, "bond_order": 0.53, "charge": -0.64, "hydrogen_bonds_accepted": 0, "angle_from_the_leaving_atom": 95}, {"atoms": "Si2–O3", "group": "O(Si)", "length_ang": 1.8, "bond_order": 0.49, "charge": -0.98, "hydrogen_bonds_accepted": 1, "angle_from_the_leaving_atom": 95}, {"atoms": "Si2–O12", "group": "O(Si)", "length_ang": 1.716, "bond_order": 0.58, "charge": -1.02, "hydrogen_bonds_accepted": 0, "angle_from_the_leaving_atom": 98}, {"atoms": "Si2–F17", "group": "F", "length_ang": 1.696, "bond_order": 0.51, "charge": -0.63, "hydrogen_bonds_accepted": 0, "angle_from_the_leaving_atom": 95}, {"atoms": "Si2–O19", "group": "OH₂", "length_ang": 2.071, "bond_order": 0.29, "charge": -0.67, "hydrogen_bonds_accepted": 0, "angle_from_the_leaving_atom": 177}]}, {"point": "saddle 3", "what": "Between the two ends of its descents, H31 moves from O20 to O16.", "unstable_mode_per_cm": "508i", "that_mode_mostly_changes": ["O16–H31", "O20–H31"], "free_energy_at_25_C_kJ_per_mol": {"ωB97M-V": 42.9, "PBE0-D3(BJ)": 53.7, "r²SCAN-D4": 39.1, "LC-ωPBE-D3(BJ)": 45.8, "ωB97M-V in C-PCM": 59.7}, "energy_without_thermal_terms_by_ωB97M-V_kJ_per_mol": -19.6, "note": "By ωB97M-V, with the thermal terms, it lies under a neighbouring minimum, and so is no barrier from that side.", "centre": "Si2", "centre's_charge": 1.91, "centre's_neighbours": [{"atoms": "Si2–O16", "group": "O(Si), which leaves", "length_ang": 1.888, "bond_order": 0.41, "charge": -0.91, "hydrogen_bonds_accepted": 1}, {"atoms": "Si2–F1", "group": "F", "length_ang": 1.677, "bond_order": 0.53, "charge": -0.63, "hydrogen_bonds_accepted": 0, "angle_from_the_leaving_atom": 86}, {"atoms": "Si2–O3", "group": "O(Si)", "length_ang": 1.721, "bond_order": 0.57, "charge": -1.03, "hydrogen_bonds_accepted": 0, "angle_from_the_leaving_atom": 89}, {"atoms": "Si2–O12", "group": "O(Si)", "length_ang": 1.717, "bond_order": 0.59, "charge": -1.02, "hydrogen_bonds_accepted": 0, "angle_from_the_leaving_atom": 92}, {"atoms": "Si2–F17", "group": "F", "length_ang": 1.69, "bond_order": 0.52, "charge": -0.64, "hydrogen_bonds_accepted": 0, "angle_from_the_leaving_atom": 173}, {"atoms": "Si2–O19", "group": "OH₂", "length_ang": 1.935, "bond_order": 0.38, "charge": -0.67, "hydrogen_bonds_accepted": 0, "angle_from_the_leaving_atom": 86}], "other_changing_bonds": [{"atoms": "O16–H31", "length_ang": 1.23, "bond_order": 0.39}, {"atoms": "O20–H31", "length_ang": 1.192, "bond_order": 0.43}]}, {"point": "intermediate 3", "what": "an adduct", "molecules": "Si₆H₈O₁₀F₂ + 2 H₂O", "free_energy_at_25_C_kJ_per_mol": {"ωB97M-V": 36.7, "PBE0-D3(BJ)": 49.8, "r²SCAN-D4": 37.6, "LC-ωPBE-D3(BJ)": 42.0, "ωB97M-V in C-PCM": 47.3}, "energy_without_thermal_terms_by_ωB97M-V_kJ_per_mol": -26.7, "centre": "Si2", "centre's_charge": 1.92, "centre's_neighbours": [{"atoms": "Si2–O16", "group": "OH(Si), which leaves", "length_ang": 2.015, "bond_order": 0.33, "charge": -0.85, "hydrogen_bonds_accepted": 0}, {"atoms": "Si2–F1", "group": "F", "length_ang": 1.667, "bond_order": 0.54, "charge": -0.63, "hydrogen_bonds_accepted": 0, "angle_from_the_leaving_atom": 84}, {"atoms": "Si2–O3", "group": "O(Si)", "length_ang": 1.71, "bond_order": 0.58, "charge": -1.03, "hydrogen_bonds_accepted": 0, "angle_from_the_leaving_atom": 87}, {"atoms": "Si2–O12", "group": "O(Si)", "length_ang": 1.71, "bond_order": 0.6, "charge": -1.02, "hydrogen_bonds_accepted": 0, "angle_from_the_leaving_atom": 90}, {"atoms": "Si2–F17", "group": "F", "length_ang": 1.673, "bond_order": 0.54, "charge": -0.63, "hydrogen_bonds_accepted": 0, "angle_from_the_leaving_atom": 173}, {"atoms": "Si2–O19", "group": "OH₂", "length_ang": 1.893, "bond_order": 0.4, "charge": -0.67, "hydrogen_bonds_accepted": 0, "angle_from_the_leaving_atom": 84}]}, {"point": "saddle 4", "what": "Between the two ends of its descents, Si2–O16 breaks.", "unstable_mode_per_cm": "36i", "that_mode_mostly_changes": ["Si2–O16"], "free_energy_at_25_C_kJ_per_mol": {"ωB97M-V": 38.9, "PBE0-D3(BJ)": 47.8, "r²SCAN-D4": 37.5, "LC-ωPBE-D3(BJ)": 46.9, "ωB97M-V in C-PCM": 47.1}, "energy_without_thermal_terms_by_ωB97M-V_kJ_per_mol": -20.7, "centre": "Si2", "centre's_charge": 1.98, "centre's_neighbours": [{"atoms": "Si2–O16", "group": "OH(Si), which leaves", "length_ang": 3.142, "bond_order": 0.03, "charge": -0.92, "hydrogen_bonds_accepted": 0}, {"atoms": "Si2–F1", "group": "F", "length_ang": 1.633, "bond_order": 0.59, "charge": -0.59, "hydrogen_bonds_accepted": 0, "angle_from_the_leaving_atom": 68}, {"atoms": "Si2–O3", "group": "O(Si)", "length_ang": 1.668, "bond_order": 0.66, "charge": -1.02, "hydrogen_bonds_accepted": 0, "angle_from_the_leaving_atom": 76}, {"atoms": "Si2–O12", "group": "O(Si)", "length_ang": 1.694, "bond_order": 0.64, "charge": -1.02, "hydrogen_bonds_accepted": 0, "angle_from_the_leaving_atom": 94}, {"atoms": "Si2–F17", "group": "F", "length_ang": 1.624, "bond_order": 0.6, "charge": -0.6, "hydrogen_bonds_accepted": 0, "angle_from_the_leaving_atom": 166}, {"atoms": "Si2–O19", "group": "OH₂", "length_ang": 1.889, "bond_order": 0.42, "charge": -0.68, "hydrogen_bonds_accepted": 0, "angle_from_the_leaving_atom": 76}]}, {"point": "the products' complex", "molecules": "Si₆H₆O₉F₂ + 3 H₂O", "free_energy_at_25_C_kJ_per_mol": {"ωB97M-V": 23.6, "PBE0-D3(BJ)": 24.5, "r²SCAN-D4": 20.4, "LC-ωPBE-D3(BJ)": 29.9, "ωB97M-V in C-PCM": 28.7}, "energy_without_thermal_terms_by_ωB97M-V_kJ_per_mol": -26.8, "centre": "Si2", "centre's_charge": 2.08, "centre's_neighbours": [{"atoms": "Si2–O16", "group": "OH(Si), which leaves", "length_ang": 4.072, "bond_order": 0, "charge": -0.93, "hydrogen_bonds_accepted": 0}, {"atoms": "Si2–F1", "group": "F", "length_ang": 1.583, "bond_order": 0.67, "charge": -0.56, "hydrogen_bonds_accepted": 0}, {"atoms": "Si2–O3", "group": "O(Si)", "length_ang": 1.614, "bond_order": 0.75, "charge": -1.01, "hydrogen_bonds_accepted": 0}, {"atoms": "Si2–O12", "group": "O(Si)", "length_ang": 1.618, "bond_order": 0.74, "charge": -1.01, "hydrogen_bonds_accepted": 0}, {"atoms": "Si2–F17", "group": "F", "length_ang": 1.588, "bond_order": 0.66, "charge": -0.56, "hydrogen_bonds_accepted": 0}]}], "barrier": {"at_25_C_kJ_per_mol": {"ωB97M-V": 50.1, "PBE0-D3(BJ)": 56.0, "r²SCAN-D4": 46.2, "LC-ωPBE-D3(BJ)": 51.0, "ωB97M-V in C-PCM": 66.5}, "range_over_the_methods_kJ_per_mol": 20.3, "that_range_as_percent_of_ωB97M-V's_barrier": 41, "by_ωB97M-V_it_runs": "from the separate reactants to saddle 2", "its_parts_by_ωB97M-V_kJ_per_mol": {"energy_in_a_vacuum": 63.5, "the_continuum": -67.5, "zero_point_energy": 3.6, "thermal_enthalpy": 2.8, "minus_T_times_entropy": 47.7}, "the_same_rise_by_the_structures'_B3LYP-D4_kJ_per_mol": 43.9}, "rates": [{"celsius": 25, "barrier_by_ωB97M-V_kJ_per_mol": 50.1, "log10_of_the_rate_per_second_with_1_mol_per_L_of_etchant": {"ωB97M-V": 4.0, "PBE0-D3(BJ)": 3.0, "r²SCAN-D4": 4.7, "LC-ωPBE-D3(BJ)": 3.9, "ωB97M-V in C-PCM": 1.1}, "log10_of_the_dilute_rate_constant_from_the_separate_reactants_by_ωB97M-V_L_per_mol_s": 4.0}, {"celsius": 80, "barrier_by_ωB97M-V_kJ_per_mol": 59.9, "log10_of_the_rate_per_second_with_1_mol_per_L_of_etchant": {"ωB97M-V": 4.0, "PBE0-D3(BJ)": 3.0, "r²SCAN-D4": 4.6, "LC-ωPBE-D3(BJ)": 3.9, "ωB97M-V in C-PCM": 1.6}}], "another_path": {"mechanism": "associative: the centre takes a new group, and the bond breaks afterwards", "points": ["the reactants' complex", "saddle 1", "intermediate 1", {"point": "saddle 5", "what": "Between the two ends of its descents, Si2–O16 breaks, H27 moves from O18 to O16 and H30 moves from O20 to O18.", "unstable_mode_per_cm": "106i", "that_mode_mostly_changes": ["Si2–O16"], "free_energy_at_25_C_kJ_per_mol": {"ωB97M-V": 54.8, "PBE0-D3(BJ)": 60.4, "r²SCAN-D4": 53.9, "LC-ωPBE-D3(BJ)": 60.0, "ωB97M-V in C-PCM": 57.9}, "energy_without_thermal_terms_by_ωB97M-V_kJ_per_mol": -2.3, "centre": "Si2", "centre's_charge": 2.01, "centre's_neighbours": [{"atoms": "Si2–O16", "group": "OH(Si), which leaves", "length_ang": 2.186, "bond_order": 0.25, "charge": -0.87, "hydrogen_bonds_accepted": 0}, {"atoms": "Si2–F1", "group": "F", "length_ang": 1.596, "bond_order": 0.66, "charge": -0.56, "hydrogen_bonds_accepted": 0, "angle_from_the_leaving_atom": 78}, {"atoms": "Si2–O3", "group": "O(Si)", "length_ang": 1.634, "bond_order": 0.7, "charge": -1.01, "hydrogen_bonds_accepted": 0, "angle_from_the_leaving_atom": 86}, {"atoms": "Si2–O12", "group": "O(Si)", "length_ang": 1.644, "bond_order": 0.68, "charge": -1.01, "hydrogen_bonds_accepted": 1, "angle_from_the_leaving_atom": 86}, {"atoms": "Si2–F17", "group": "F", "length_ang": 1.644, "bond_order": 0.58, "charge": -0.6, "hydrogen_bonds_accepted": 0, "angle_from_the_leaving_atom": 172}], "other_changing_bonds": [{"atoms": "O16–H27", "length_ang": 1.04, "bond_order": 0.62}, {"atoms": "O18–H27", "length_ang": 1.5, "bond_order": 0.2}]}, "the products' complex"], "barrier_at_25_C_kJ_per_mol": {"ωB97M-V": 54.8, "PBE0-D3(BJ)": 60.4, "r²SCAN-D4": 53.9, "LC-ωPBE-D3(BJ)": 60.0, "ωB97M-V in C-PCM": 57.9}}, "net_reaction": {"about": "That bond's reaction with the neutral reagent, between separate molecules in the continuum with no explicit water, each at 1 mol/L but for water, which is pure. Against eight measured equilibria, ωB97M-V's net reactions are 28 kJ/mol (109%) too favourable for the four in which HF replaces a borate's OH, and 6 (47%) off on average for the rest. Against the NBS tables (Wagman et al., J. Phys. Chem. Ref. Data 11, Suppl. 2, 1982), ωB97M-V in SMD hydrates a lone HF 14 kJ/mol (43%) too weakly, and a water 4 kJ/mol (16%) too strongly, which by itself makes the side with HF too high.", "smiles": "F + F[Si]12O[SiH]3O[SiH]4O[SiH](O3)O[SiH](O[SiH](O4)O1)O2 >> O[SiH]1O[SiH]2O[SiH](O1)O[SiH]1O[SiH](O2)O[Si](F)(F)O1", "free_energy_at_25_C_kJ_per_mol": {"ωB97M-V": -12.4, "PBE0-D3(BJ)": -12.5, "r²SCAN-D4": -17.9, "LC-ωPBE-D3(BJ)": -7.9, "CCSD(T)": -13.9, "ωB97M-V in C-PCM": -9.3}, "energy_without_thermal_terms_by_ωB97M-V_kJ_per_mol": -41.8}, "other_saddles_or_held_points": {"about": "These are the structures' own B3LYP-D4 energies, with no thermal terms, above the reactants' complex. None is on the paths above.", "list": [{"between": ["the reactants' complex", "an adduct"], "is_a_saddle": true, "energy_kJ_per_mol": 15.3, "changing_bonds_ang": ["Si–O 2.46"]}, {"between": ["intermediate 2", "an adduct"], "is_a_saddle": true, "energy_kJ_per_mol": 35.1, "changing_bonds_ang": ["Si–F 2.19", "F–H 1.09", "O–H 1.27"]}]}, "starts_in_the_search": 11347, "series": ["SiF with three bridges to a siloxane cage, in which what changes is the cage", "SiF–O at a corner of the prism Si₆O₉, on the edge between its two triangles, whose other corners bear H with each etchant"], "structures_ang": {"the separate cluster": ["F -3.534 -0.236 1.467", "Si -2.074 -0.134 0.859", "O -1.112 -1.133 1.688", "Si 0.473 -1.565 1.645", "O 0.804 -2.134 0.140", "Si 1.391 -1.396 -1.209", "O 2.193 -0.066 -0.668", "Si 2.043 0.819 0.710", "O 1.376 -0.203 1.815", "O 0.990 2.040 0.434", "Si -0.552 2.251 -0.058", "O -0.742 1.543 -1.529", "Si -1.203 0.032 -1.981", "O 0.125 -0.905 -2.122", "O -2.101 -0.536 -0.715", "O -1.536 1.396 0.958", "H 0.743 -2.547 2.686", "H 2.254 -2.279 -1.983", "H 3.322 1.352 1.161", "H -0.896 3.666 -0.075", "H -1.964 0.034 -3.223"], "the reactants' complex": ["F 0.390 0.265 3.244", "Si -0.380 0.242 1.860", "O 0.281 -0.851 0.861", "Si -0.402 -1.850 -0.262", "O -0.401 -1.080 -1.703", "Si -0.923 0.333 -2.331", "O -2.546 0.451 -2.121", "Si -3.459 1.105 -0.920", "O -3.763 -0.051 0.195", "Si -2.946 -1.087 1.158", "O -1.966 -2.019 0.226", "O -1.924 -0.206 2.109", "O -2.501 2.255 -0.234", "Si -0.873 2.429 -0.160", "O -0.268 1.555 -1.426", "O -0.331 1.725 1.216", "F 2.905 1.277 1.429", "O 3.370 -1.446 1.751", "O 2.842 -1.609 -0.954", "O 2.589 1.052 -0.948", "H 0.270 -3.136 -0.349", "H -0.540 0.437 -3.733", "H -4.707 1.663 -1.422", "H -3.873 -1.880 1.954", "H -0.456 3.823 -0.205", "H 3.200 -0.481 1.787", "H 3.070 -1.675 0.006", "H 2.641 -1.842 2.252", "H 2.665 0.063 -1.071", "H 3.611 -1.962 -1.426", "H 2.750 1.219 0.412", "H 1.673 1.280 -1.195"], "saddle 1": ["F -2.263 2.167 2.203", "Si -1.458 1.423 1.047", "O 0.172 1.489 1.077", "Si 1.305 1.772 -0.076", "O 1.653 0.347 -0.806", "Si 0.901 -0.811 -1.678", "O 0.162 -0.118 -2.969", "Si -1.363 0.463 -3.186", "O -1.371 2.056 -2.827", "Si -0.997 2.983 -1.527", "O 0.599 2.764 -1.179", "O -1.814 2.436 -0.227", "O -2.290 -0.332 -2.082", "Si -1.921 -1.055 -0.656", "O -0.319 -1.453 -0.767", "O -2.096 0.006 0.565", "F -1.026 0.161 2.927", "O 0.149 -3.428 1.257", "O 2.981 -0.347 1.885", "O 0.730 -1.392 2.874", "H 2.514 2.367 0.477", "H 1.858 -1.836 -2.076", "H -1.836 0.249 -4.547", "H -1.292 4.379 -1.832", "H -2.744 -2.234 -0.418", "H 3.119 -0.612 0.962", "H 0.868 -4.072 1.154", "H 0.103 -2.953 0.406", "H 3.771 -0.658 2.356", "H 0.510 -2.176 2.292", "H -0.167 -0.594 2.873", "H 1.564 -0.991 2.500"], "intermediate 1": ["F -0.149 1.266 2.785", "Si -0.735 1.357 1.249", "O 0.852 0.662 0.727", "Si 1.968 0.922 -0.423", "O 1.846 -0.265 -1.559", "Si 0.627 -0.910 -2.429", "O -0.069 0.269 -3.337", "Si -1.316 1.295 -3.018", "O -0.720 2.672 -2.379", "Si 0.179 3.154 -1.093", "O 1.618 2.360 -1.142", "O -0.563 2.695 0.277", "O -2.227 0.526 -1.888", "Si -1.884 -0.647 -0.785", "O -0.548 -1.428 -1.388", "O -1.548 0.039 0.635", "F -2.157 1.995 1.901", "O 0.341 -3.402 0.461", "O -0.205 -1.277 4.080", "O 1.269 -1.595 2.004", "H 3.338 0.916 0.088", "H 1.121 -2.007 -3.253", "H -2.084 1.596 -4.221", "H 0.368 4.600 -1.156", "H -2.985 -1.596 -0.650", "H -0.344 -0.315 4.005", "H 1.028 -3.977 0.089", "H 0.006 -2.873 -0.292", "H 0.236 -1.407 4.935", "H 0.709 -1.552 2.862", "H 1.116 -0.720 1.514", "H 0.910 -2.353 1.402"], "saddle 2": ["F -2.057 1.585 2.264", "Si -0.794 0.820 1.458", "O 0.792 0.207 0.879", "Si 1.868 0.514 -0.305", "O 1.720 -0.655 -1.455", "Si 0.492 -1.298 -2.314", "O -0.206 -0.122 -3.222", "Si -1.449 0.908 -2.894", "O -0.842 2.277 -2.246", "Si 0.013 2.701 -0.907", "O 1.483 1.960 -0.980", "O -0.733 2.125 0.403", "O -2.363 0.133 -1.771", "Si -2.025 -1.043 -0.670", "O -0.674 -1.812 -1.261", "O -1.708 -0.391 0.768", "F -0.316 0.245 2.937", "O 0.310 -3.709 0.612", "O 1.003 2.942 2.728", "O 1.336 -1.986 2.095", "H 3.249 0.509 0.174", "H 0.979 -2.399 -3.138", "H -2.214 1.220 -4.095", "H 0.163 4.153 -0.888", "H -3.125 -1.997 -0.567", "H 0.874 2.778 3.674", "H 0.969 -4.303 0.218", "H -0.055 -3.185 -0.132", "H 0.378 3.654 2.525", "H 0.905 -1.999 2.969", "H 1.115 -1.082 1.651", "H 0.911 -2.750 1.492"], "intermediate 2": ["F -1.876 1.649 2.459", "Si -0.627 0.924 1.589", "O 0.901 0.275 0.892", "Si 1.897 0.623 -0.348", "O 1.718 -0.546 -1.495", "Si 0.463 -1.213 -2.296", "O -0.271 -0.063 -3.210", "Si -1.509 0.965 -2.852", "O -0.884 2.351 -2.259", "Si -0.041 2.761 -0.902", "O 1.453 2.061 -1.000", "O -0.763 2.144 0.389", "O -2.379 0.210 -1.685", "Si -1.985 -0.921 -0.548", "O -0.662 -1.710 -1.196", "O -1.622 -0.258 0.859", "F -0.278 -0.015 2.957", "O 0.353 -3.662 0.559", "O 0.614 2.284 2.537", "O 1.420 -1.943 2.033", "H 3.304 0.649 0.050", "H 0.931 -2.329 -3.112", "H -2.316 1.249 -4.034", "H 0.087 4.218 -0.878", "H -3.078 -1.882 -0.406", "H 0.848 2.007 3.439", "H 0.993 -4.242 0.115", "H -0.043 -3.109 -0.149", "H 0.213 3.165 2.627", "H 0.914 -1.904 2.867", "H 1.228 -1.036 1.567", "H 0.995 -2.701 1.434"], "saddle 3": ["F 0.916 -1.130 2.162", "Si 1.146 -0.490 0.629", "O 1.266 -0.145 -1.053", "Si 1.846 1.063 -1.944", "O 0.656 1.542 -2.984", "Si -0.939 1.802 -2.757", "O -1.138 3.149 -1.831", "Si -1.251 3.320 -0.197", "O 0.238 3.543 0.428", "Si 1.559 2.563 0.580", "O 2.182 2.321 -0.930", "O 1.086 1.140 1.166", "O -1.852 1.892 0.353", "Si -1.855 0.371 -0.272", "O -1.565 0.561 -1.878", "O -0.732 -0.575 0.461", "F 2.822 -0.627 0.803", "O 0.030 -4.216 1.621", "O 1.144 -2.336 0.049", "O -1.789 -2.301 1.787", "H 3.028 0.732 -2.741", "H -1.613 1.943 -4.044", "H -2.116 4.442 0.155", "H 2.536 3.265 1.415", "H -3.157 -0.259 -0.060", "H 0.810 -2.468 -0.852", "H -0.212 -5.058 1.201", "H 0.526 -4.453 2.423", "H 0.757 -3.045 0.631", "H -1.906 -2.003 2.705", "H -1.243 -1.447 1.161", "H -1.181 -3.095 1.813"], "intermediate 3": ["F 0.900 -1.124 2.149", "Si 1.209 -0.510 0.630", "O 1.274 -0.164 -1.043", "Si 1.843 1.044 -1.949", "O 0.644 1.515 -2.978", "Si -0.944 1.814 -2.756", "O -1.116 3.160 -1.824", "Si -1.233 3.336 -0.191", "O 0.257 3.525 0.442", "Si 1.576 2.543 0.576", "O 2.184 2.302 -0.939", "O 1.103 1.114 1.154", "O -1.866 1.918 0.356", "Si -1.924 0.410 -0.282", "O -1.596 0.583 -1.876", "O -0.797 -0.566 0.443", "F 2.865 -0.652 0.818", "O 0.128 -4.204 1.633", "O 1.127 -2.317 0.074", "O -1.925 -2.390 1.793", "H 3.018 0.704 -2.751", "H -1.614 1.970 -4.042", "H -2.078 4.473 0.159", "H 2.561 3.232 1.410", "H -3.232 -0.205 -0.065", "H 0.836 -2.467 -0.840", "H -0.021 -5.068 1.214", "H 0.658 -4.387 2.426", "H 0.754 -3.037 0.664", "H -2.095 -2.117 2.708", "H -1.224 -1.310 1.034", "H -1.272 -3.126 1.851"], "saddle 4": ["F 0.825 -1.031 2.001", "Si 1.663 -0.527 0.694", "O 1.519 -0.208 -0.937", "Si 1.834 1.021 -1.960", "O 0.520 1.301 -2.890", "Si -1.018 1.831 -2.744", "O -1.039 3.135 -1.740", "Si -1.219 3.233 -0.106", "O 0.253 3.339 0.587", "Si 1.695 2.559 0.550", "O 2.127 2.344 -1.029", "O 1.538 1.085 1.199", "O -1.944 1.834 0.346", "Si -2.318 0.423 -0.428", "O -1.918 0.678 -2.007", "O -1.411 -0.800 0.108", "F 3.228 -0.783 1.042", "O 0.171 -4.080 1.614", "O 1.462 -2.326 0.154", "O -2.104 -2.505 2.006", "H 2.970 0.732 -2.833", "H -1.548 2.165 -4.062", "H -2.013 4.400 0.267", "H 2.681 3.386 1.243", "H -3.756 0.167 -0.295", "H 1.299 -2.485 -0.790", "H -0.004 -4.918 1.154", "H 0.676 -4.325 2.407", "H 0.962 -3.005 0.709", "H -2.097 -2.131 2.900", "H -1.697 -1.392 0.863", "H -1.336 -3.119 1.977"], "the products' complex": ["F 1.816 1.753 0.011", "Si 1.162 1.839 -1.427", "O 1.532 0.547 -2.321", "Si 0.618 -0.404 -3.332", "O 0.561 -1.913 -2.746", "Si -0.226 -2.927 -1.731", "O -1.745 -2.343 -1.485", "Si -2.310 -1.260 -0.387", "O -2.439 0.202 -1.104", "Si -1.660 1.175 -2.147", "O -0.880 0.272 -3.273", "O -0.448 1.956 -1.316", "O -1.160 -1.167 0.788", "Si 0.212 -2.052 1.113", "O 0.505 -2.902 -0.268", "O 1.480 -1.098 1.376", "F 1.767 3.154 -2.078", "O 2.074 0.038 3.656", "O -1.190 1.643 1.741", "O 0.878 2.441 3.343", "H 1.166 -0.396 -4.683", "H -0.252 -4.269 -2.300", "H -3.611 -1.653 0.141", "H -2.580 2.131 -2.748", "H -0.068 -2.965 2.226", "H -1.127 0.691 1.539", "H 1.694 -0.674 2.264", "H 3.031 0.168 3.733", "H -1.083 2.075 0.878", "H 1.684 0.951 3.604", "H 0.107 2.181 2.779", "H 0.491 2.807 4.153"], "saddle 5": ["F 2.367 1.733 0.207", "Si 1.338 1.214 -0.898", "O 1.655 -0.045 -1.890", "Si 0.755 -0.527 -3.184", "O 0.367 -2.098 -2.979", "Si -0.327 -2.979 -1.788", "O -1.861 -2.436 -1.550", "Si -2.478 -1.326 -0.504", "O -2.521 0.131 -1.248", "Si -1.424 1.147 -1.899", "O -0.618 0.380 -3.106", "O -0.281 1.454 -0.739", "O -1.400 -1.231 0.733", "Si 0.189 -1.635 0.856", "O 0.475 -2.663 -0.391", "O 1.116 -0.287 0.676", "F 1.660 2.440 -1.945", "O 2.259 0.316 2.858", "O -1.441 1.781 1.889", "O 0.614 2.283 3.639", "H 1.445 -0.345 -4.455", "H -0.301 -4.395 -2.135", "H -3.813 -1.692 -0.048", "H -2.080 2.359 -2.371", "H 0.478 -2.256 2.146", "H -1.760 0.875 2.023", "H 1.630 -0.006 1.535", "H 3.153 0.674 2.744", "H -1.013 1.749 1.012", "H 1.709 1.067 3.220", "H -0.166 2.114 3.051", "H 0.275 2.204 4.543"]}, "run_times": ["search by a learned potential (OrbMol-v2) plus a model of solvation (32 atoms): 840 s on 32 vCPUs (AMD EPYC).", "convergence of saddles, with the descents to their ends, by B3LYP-D4 in C-PCM water, in PySCF, 7 runs (32 atoms): 1,121 to 2,429 s each on 16 vCPUs (AMD EPYC, Intel Xeon).", "relaxation of the lowest candidates by B3LYP-D4 in C-PCM water, in PySCF, 8 runs (21 to 32 atoms): 70 to 1,422 s each on 16 vCPUs (AMD EPYC, Intel Xeon).", "vibrations by B3LYP-D4 in C-PCM water, in PySCF, 24 runs (21 to 32 atoms): 636 to 1,517 s each on 32 vCPUs (AMD EPYC, Intel Xeon).", "def2-TZVPD single points in PySCF, in four functionals in SMD water, and in ωB97M-V also in C-PCM and a vacuum, 11 runs (32 atoms): 852 to 1,418 s each on 16 vCPUs (AMD EPYC, Intel Xeon).", "search by a learned potential (OrbMol-v2) plus a model of solvation, 3 runs (11 to 23 atoms): 199 to 406 s each on 16 vCPUs (AMD EPYC).", "relaxation of the lowest candidates by B3LYP-D4 in C-PCM water, in PySCF, 2 runs (2 to 11 atoms): 12 to 117 s each on 4 vCPUs (AMD EPYC).", "vibrations by B3LYP-D4 in C-PCM water, in PySCF, 2 runs (2 to 11 atoms): 7 to 113 s each on 4 vCPUs (AMD EPYC).", "search by a learned potential (OrbMol-v2) plus a model of solvation (2 atoms): 11 s on 4 vCPUs (AMD EPYC).", "def2-TZVPD single points in PySCF, in four functionals in SMD water, and in ωB97M-V also in C-PCM and a vacuum, 2 runs (21 to 23 atoms): 558 to 632 s each on 8 vCPUs (AMD EPYC).", "def2-TZVPD single points in PySCF, in four functionals in SMD water, and in ωB97M-V also in C-PCM and a vacuum, 2 runs (2 to 11 atoms): 11 to 71 s each on 4 vCPUs (AMD EPYC)."]}